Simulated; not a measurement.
{"formula": "YPd2Ga5", "space_group": "Immm", "property": "relaxed structure and formation energy", "method": {"name": "r²SCAN", "program": "dft", "known_error": "On alloys and other crystals with few anions or none in our tests, it missed measured formation enthalpies by 0.05 eV per atom and volumes by 1.5% on average. Its competing phases and elements may have used any of our builds. Put on one zero, their energies agreed within 0.13 meV per atom in nine of ten, but about one magnetic run in fifty ended in another state."}, "notes": ["A learned potential took the relaxation's first steps, and DFT finished it. No distortion of lower symmetry was looked for, except any that an order of spins or orbitals brings, so the crystal may be unstable against one.", "The hull is built from a list of measured and predicted phases of these elements, in the same method. Most of those were relaxed by a learned potential and then loosely by DFT, which in a few left the potential's cell as it was.", "In our tests the cohesive energies of 22 transition metals missed by 0.4 eV per atom on average, and a compound carries its elements' errors in proportion.", "The states at the Fermi level are averaged over about 0.1 eV.", "A label such as Ga1 counts that element's sites, in the structure's order.", "The formation energy is relative to hcp Y (ferromagnetic in r²SCAN, unlike the real metal; the moments lower that metal by about 40 meV per Y atom), fcc Pd (ferromagnetic in r²SCAN, unlike the real metal; the moments lower that metal by about 10 meV per Pd atom) and α-Ga.", "Our list of phases has no other structure of this formula, so none was compared."], "values": {"formation_energy_eV_per_atom": -0.572, "energy_above_hull_meV_per_atom": 67, "cohesive_energy_eV_per_atom": 3.89, "band_gap_eV": 0.0, "states_at_fermi_level_per_eV_per_atom": 0.28, "unenhanced_sommerfeld_coefficient_mJ_per_K2_per_mol_of_atoms": 0.67, "density_g_per_cm3": 7.66, "volume_Å3_per_atom": 17.62, "magnetic_order": "none", "dimensions_of_bonding": 3, "is_polar": false, "nearest_neighbours_Å": {"Pd–Ga": 2.46, "Y–Pd": 3.16}, "neighbours": {"Y": "4 Pd at 3.16 Å and 10 Ga (8 at 3.29 and 2 at 3.62 Å)", "Pd": "7 Ga (1 at 2.46, 2 at 2.47 and 4 at 2.65 Å) and 2 Y at 3.16 Å", "Ga1": "2 Pd at 2.46 Å (180° apart), 8 Ga at 2.79 Å and 2 Y at 3.62 Å", "Ga2": "3 Pd (1 at 2.47 and 2 at 2.65 Å), 6 Ga (2 at 2.77, 2 at 2.79 and 2 at 3.04 Å) and 2 Y at 3.29 Å"}, "shortest_distances_of_other_pairs_Å": {"Y–Y": 3.97, "Pd–Pd": 3.97}, "lowest_mixture_of_other_formulas": [{"formula": "Y4Pd3Ga16", "space_group": "P4/mmm", "share_of_atoms": 0.523, "formation_energy_eV_per_atom": -0.608, "structure_is_from": "Alexandria"}, {"formula": "PdGa", "space_group": "P2_13", "share_of_atoms": 0.318, "formation_energy_eV_per_atom": -0.656, "structure_is_from": "the Materials Project"}, {"formula": "Y3Pd2Ga9", "space_group": "Immm", "share_of_atoms": 0.159, "formation_energy_eV_per_atom": -0.712, "structure_is_by_analogy": true}], "energy_above_that_mixture_meV_per_atom": 67}, "structure": {"cell": {"a": 3.966, "b": 7.23, "c": 9.831}, "sites": [["Y", "2a", 0, 0, 0], ["Pd", "4j", 0.5, 0, 0.2497], ["Ga", "2d", 0.5, 0, 0.5], ["Ga", "8l", 0, 0.1914, 0.3591]], "relaxed_in": "r²SCAN", "before_relaxation": {"source": "a calculated one from the Alexandria database", "space_group": "Immm", "cell": {"a": 3.971, "b": 7.352, "c": 9.937}, "sites": [["Y", "2a", 0, 0, 0], ["Pd", "4j", 0.5, 0, 0.2483], ["Ga", "2d", 0.5, 0, 0.5], ["Ga", "8l", 0, 0.1919, 0.3592]]}}, "notes_on_the_results": {"notes": ["No lower state came from starting with parallel spins."]}, "run_times": {"relaxation_and_ground_state": ["The learned potential PET-MAD, first guess at the structure, which DFT may not use (8 atoms): 11 s on 4 vCPUs (AMD EPYC).", "r²SCAN single point, 5 runs (8 atoms): from 6 s (288 k-points, light settings) to 20 s (288 k-points, spin-polarised, light settings) on 4 vCPUs, summing to 67 s.", "r²SCAN relaxation, 2 runs (8 atoms, 5 steps): 11 s (288 k-points) and 12 s (640 k-points) on 16 vCPUs.", "r²SCAN single point with band energies (8 atoms, 320 k-points, bands at 286 k-points): 13 s on 16 vCPUs (Intel Xeon).", "Together these used 15 vCPU-minutes."]}}